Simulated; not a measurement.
{"formula": "Ti2CoAl3", "space_group": "P6_3/mmc", "property": "optical response and colour of a metal", "method": {"name": "r²SCAN", "program": "dft", "known_error": "In our tests on 21 metals, its reflectance near 633 nm missed the measured one by 4 percentage points in the median, but by 19 to 28 in copper, TiN and AuAl₂, and in an earlier test by 38 in VN."}, "notes": ["The spectrum is that of independent particles, without local fields or spin–orbit coupling. The free electrons' damping isn't calculated, but taken as 0.1 eV. The transitions between bands are smeared by 0.1 eV, and their lifetimes, which would smooth peaks and dips, are left out.", "A reflectance is a flat surface's at normal incidence, and the colour is that of its mirror reflection in daylight. They and ε are means over polarisations. The film is free-standing and has that mean ε, and the sunlight is AM1.5G. The sphere is far smaller than the wavelength, and a value for a range is a mean over photon energy.", "These are the figures of the magnetic order that is given, and can change much with that order. The plasma energy and colour can be far off if the moments are false.", "The lowest plasmon is taken as the first energy at which ε₁ rises through zero with an ε₂ under 2, or under 5 if that zero is sharp. The strongest peak of energy loss can lie far higher. Over 8 eV ε₁ often grazes zero, so the plasmon can be many eV wide, and another zero could have counted. Its energy hasn't been tested against measurement.", "The remaining notes are on the crystal's structure and ground state.", "r²SCAN puts the magnetic metals Cr, Fe and Co too low in energy beside many of their compounds, so one that has been made can seem unstable, most of all where that element is among its competing phases.", "r²SCAN can give a metal moments that are too large, or that the real one lacks, and can choose the wrong order."], "structure": {"cell": {"a": 5.096, "c": 7.868}, "sites": [["Ti", "4f", "1/3", "2/3", 0.0633], ["Co", "2a", 0, 0, 0], ["Al", "6h", 0.8334, 0.6668, 0.25]], "relaxed_in": "r²SCAN", "starting_structure": "a calculated one from the Alexandria database"}, "values": {"unscreened_plasma_energy_of_free_electrons_eV": 2.49, "least_unscreened_plasma_energy_over_polarisations_eV": 2.39, "polarisation_of_plasmon_and_onset": "along c", "lowest_plasmon_eV": 17.65, "interband_onset_eV": null, "reflectance_percent": {"450 nm": 53, "550 nm": 56, "633 nm": 56, "650 nm": 57}, "permittivity_at_633_nm": {"ε1": 0.39, "ε2": 24}, "interband_ε2": {"0.5 eV": 44, "0.75 eV": 54, "1 eV": 37, "1.25 eV": 29, "1.5 eV": 30, "2 eV": 23, "3 eV": 12, "5 eV": 10}, "colour_CIELAB": {"L*": 79, "a*": -1, "b*": 2, "C*": 2}, "sunlight_absorbed_by_an_opaque_piece_percent": 43, "daylight_through_a_10_nm_film_percent": 21, "width_of_hyperbolic_range_eV": 0.0, "absorption_of_a_small_sphere_in_water_um2_per_um3": {"400 to 700 nm": 15, "700 to 1350 nm": 4.3}, "mean_interband_ε2_from_800_to_2500_nm": 39}, "ground_state": {"method": "r²SCAN", "program": "dft", "energy_above_hull_meV_per_atom": 51, "magnetic_order": "ferromagnetic"}, "notes_on_the_results": {"notes": ["The free electrons' plasma energy is 2.49 eV (2.4 across c and 2.7 along c). The plasmon is given for light polarised along c, where the crystal conducts best. That polarisation's ε₁ first rises through zero at 0.37 eV, but with an ε₂ of 68 that is too damped to count as a plasmon. The lowest zero that is sharp, or has little loss, is the plasmon at 17.65 eV.", "Up to 8 eV, the mean ε₂ of the transitions between bands has local peaks of 54 at 0.7 eV and 11 at 5.8 eV. For light polarised along c, the ε₂ of the transitions between bands is already over 1 at 0.3 eV, the lowest energy that is looked at, so no onset is given. A clear window, in which it stays under 1 just above the plasmon, is looked for only where the plasmon lies under 5 eV.", "At 633 nm, depending on the polarisation, it reflects 55% across c and 58% along c, a contrast of 2 points by the unrounded values.", "The absorption of a small sphere of it in water has no strong, clear peak between 0.5 and 5 eV, but rises to 43 μm² per μm³ by 5 eV. The sphere's plasmon needs ε₁ near −3.5 and a small ε₂.", "From 5.56 eV to 5.80 eV, ε₁ is negative for one polarisation and positive for another, and that is the widest of several such stretches. But to count as hyperbolic it has to be larger in size than ε₂ in both, and no such range is 0.05 eV wide. Within that stretch it comes nearest at 5.68 eV, where ε is 0.51 + 11i across c and −1.9 + 12i along c."]}, "run_times": {"this_property": ["r²SCAN single point with independent-particle optics (12 atoms, 700 k-points, 139 bands, k·p interpolation between the k-points, spin-polarised): 54 s on 16 vCPUs (AMD EPYC)."]}}